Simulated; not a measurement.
{"formula": "Sc2Mn3Si4", "space_group": "P2_1/c", "property": "orbital make-up of the electronic states", "method": {"name": "r²SCAN, with Löwdin's projections of the states", "program": "our DFT code", "known_error": "In our tests on 61 crystals, our DFT code and VASP agreed within 0.05 eV on a centre and 1 point on a share nine times in ten, but another choice of orbitals often changes a share by 10 to 60% of itself, and typically moves a centre by 0.1 eV, or by 0.3 for an early metal's d and 0.7 for a metal's p."}, "notes": ["Our DFT code projects the states on free atoms' orbitals, made orthogonal by Löwdin's method, and our own script averages over energy, so counts and shares are approximate.", "A shell's centre is the mean energy of the middle 80% of its filled states, over all its element's atoms, and its marks are the means around their 10% and 90% points. Its count includes its share of the bonds, so a formally empty shell has one too.", "Energies are from the Fermi level, and states are counted down to −12 eV, or −17 for Sc 3d and Si 3p. A shell may have gaps between its marks, so its centre is a mean and needn't be a level. Weight in a distant band can pull a mark far out, and the centre too.", "Densities of states are of both spins, and are converged to about 5%, except beside narrow peaks and in dips. Those at the Fermi level are averaged over about 0.1 eV, so beside a steep edge they take in its tail.", "The rest of the states lies in shells that aren't named, such as most elements' outer s, or in no orbital, as between the atoms. Most metals' empty p shells aren't projected on, so their neighbours' counts and shares take in part of that weight.", "The d shell of Sc is wide enough to take in part of the neighbours' states, so its weight in the filled states and at the Fermi level can be too high.", "The remaining notes are on the crystal's structure and ground state.", "r²SCAN can give a metal moments that are too large, or that the real one lacks, and can choose the wrong order."], "values": {"filled_shells": {"Sc 3d": {"electrons_per_atom": 2.1, "centre_eV": -2.36, "lower_mark_eV": -6.8, "upper_mark_eV": -0.3}, "Mn 3d": {"electrons_per_atom": 5.9, "centre_eV": -2.5, "lower_mark_eV": -4.5, "upper_mark_eV": -0.7}, "Si 3p": {"electrons_per_atom": 3.1, "centre_eV": -3.66, "lower_mark_eV": -7.0, "upper_mark_eV": -1.3}}, "states_at_the_fermi_level_per_eV_per_atom": 0.46, "mean_states_per_eV_per_atom_in_ranges_from_the_fermi_level": {"−1.5 to 0 eV": 0.59, "−0.3 to 0 eV": 0.5, "0 to 0.3 eV": 0.52, "0 to 1.5 eV": 0.56}, "shares_at_the_fermi_level_percent": {"Mn 3d": 47, "Sc 3d": 29, "Si 3p": 16, "the rest": 8}, "states_at_the_fermi_level_per_eV_per_atom_of_its_element": {"Sc 3d": 0.61, "Mn 3d": 0.64, "Si 3p": 0.16}}, "structure": {"cell": {"a": 6.507, "b": 6.564, "c": 6.488, "beta": 109.33}, "sites": [["Sc", "4e", 0.3117, 0.1722, 0.4383], ["Mn", "2a", 0, 0, 0], ["Mn", "4e", 0.2579, 0.6586, 0.2524], ["Si", "4e", 0.006, 0.6337, 0.8706], ["Si", "4e", 0.408, 0.5459, 0.6331]], "relaxed_in": "r²SCAN", "starting_structure": "a calculated one from the Alexandria database"}, "ground_state": {"method": "r²SCAN", "program": "our DFT code", "energy_above_hull_meV_per_atom": 9, "magnetic_order": "antiferromagnetic"}, "notes_on_the_results": {"notes": ["Within 1.5 eV of the Fermi level the density of states, per eV and atom and averaged over about 0.1 eV, is highest (0.78) at +1.45 eV. Within 1.5 eV of the Fermi level it is lowest (0.46) at −0.05 eV."]}, "run_times": {"this_property": ["Our DFT code, r²SCAN single point with density of states (36 atoms, 108 k-points, 660-point k-mesh for the density of states, spin-polarised): 2.7 min on 16 vCPUs (AMD EPYC)."]}}